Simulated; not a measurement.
{"formula": "HfSnTe4", "space_group": "Cmc2_1", "property": "piezoelectric response", "method": {"name": "r²SCAN+rVV10, from the Berry phases and stresses of strained cells, the Born charges and the vibrations at Γ, at 0 K, with the response to a field in r²SCAN", "program": "dft", "known_error": "In our tests of r²SCAN on three crystals like wurtzite, d₃₃ was 2 to 20% from the measured one, and a soft crystal's coefficients, or those whose electrons' and atoms' parts largely cancel, can be much further off."}, "notes": ["The coefficients are the independent ones of one domain, in Voigt's notation, with x along a and y in the plane of a and b. e is for a held strain, and d for a free crystal. Both change sign in the inverted crystal.", "The remaining notes are on the crystal's structure and ground state.", "The ground state's two gaps alone don't show whether spin–orbit coupling has inverted the bands."], "caution": "Some of these results are doubtful; see the notes after them.", "values": {"largest_longitudinal_e_C_per_m2": 0.27, "largest_longitudinal_d_pC_per_N": 8.8, "largest_shear_d_pC_per_N": 18.0, "size_of_hydrostatic_d_pC_per_N": 5.2, "largest_longitudinal_g_mV_m_per_N": 74.9, "largest_thickness_coupling_k2_percent": 1.8, "largest_shear_thickness_coupling_k2_percent": 4.6, "largest_clamped_film_e31f_C_per_m2": 0.25, "largest_harvesting_figure_GPa": 0.58, "e_C_per_m2": {"e15": 0.05, "e24": 0.24, "e31": 0.03, "e32": 0.13, "e33": 0.16}, "d_pC_per_N": {"d15": 2.5, "d24": 18.0, "d31": -0.6, "d32": 4.0, "d33": 1.8}, "elastic_constants_GPa": {"C11": 83.8, "C12": 14.5, "C13": 14.0, "C22": 28.0, "C23": 13.3, "C33": 63.9, "C44": 13.2, "C55": 20.1, "C66": 15.4}}, "structure": {"cell": {"a": 4.059, "b": 16.396, "c": 11.436}, "sites": [["Hf", "4a", 0, 0.1497, 0], ["Sn", "4a", 0, 0.2758, 0.1882], ["Te", "4a", 0, 0.1096, 0.7384], ["Te", "4a", 0, 0.2274, 0.4307], ["Te", "4a", 0, 0.3991, 0.6821], ["Te", "4a", 0, 0.4816, 0.4741]], "relaxed_in": "r²SCAN+rVV10", "starting_structure": "a calculated one from the Alexandria database"}, "ground_state": {"method": "r²SCAN+rVV10", "program": "dft", "energy_above_hull_meV_per_atom": 22, "magnetic_order": "none"}, "notes_on_the_results": {"notes": ["The longitudinal e is largest in size along (x, y, z) = (0.00, 0.74, 0.68), at +0.27 C/m². Of that, −0.03 comes from the electrons with the atoms held, and +0.30 from the atoms' shifts, to which the vibration at 147 cm⁻¹ (53% Te, 35% Sn and 13% Hf, by kinetic energy) gives +0.16.", "A plate's most nearly longitudinal thickness vibration has a coupling k² of up to 1.8%, with the plate's normal along (x, y, z) = (0.00, 0.89, 0.45). Along it, the static permittivity with the cell held is 12.0, and the stiffness against stretching is 33 GPa. A shear thickness vibration's k² is up to 4.6%, with the normal along b. Its motion is along (x, y, z) = (0.00, 0.00, 1.00), with an e of 0.24 C/m² in size and a stiffness at zero field of 13.2 GPa. The static permittivity along that normal is 10.1.", "In a film that its substrate holds in the plane, the transverse coefficient e₃₁,f, which is the charge on its faces for a stretch in the plane, is up to 0.25 C/m² in size, with the film's normal along (x, y, z) = (0.00, 0.90, 0.43). With that normal, e₃₁,f is −0.25 C/m² for a stretch along (x, y, z) = (0.00, −0.43, 0.90), against −0.07 for one across that. Of the −0.25, −0.25 comes from the electrons with the atoms held, and 0.00 from the atoms' shifts. The harvesting figure e₃₁,f²/ε is up to 0.58 GPa, with the normal along (x, y, z) = (0.00, 0.91, 0.41), where the film's relative permittivity is 11.9.", "In size, the largest longitudinal d is 8.8 pC/N, along (x, y, z) = (0.00, 0.80, 0.60). The largest voltage coefficient g of a plate with electrodes on its faces, which is d over the free crystal's permittivity, both along its normal, is 74.9 mV m/N, along (x, y, z) = (0.00, 0.86, 0.52). The largest shear coefficient of any cut is 18.0 pC/N in size, with the field along b, and the shear in a plane that contains the field. The hydrostatic coefficient, which is the polarisation that an equal pressure on all sides gives, is 5.2 pC/N in size. For a field along the polar axis, in whichever sense gives the larger result, the least of the three principal strain coefficients is −0.6 pC/N. That is no further from zero than its error of 0.8 pC/N, so its sign isn't settled.", "Spin–orbit coupling may invert the bands, and these values, which leave it out, could then be far off.", "The remaining notes are on the crystal's structure and ground state.", "In r²SCAN+rVV10, a gap as narrow as this crystal's is often half the real one, or less."]}, "run_times": {"this_property": ["r²SCAN+rVV10 finite-difference Γ-point phonons with their ground state (12 atoms, 120 k-points): 5.6 min on 16 vCPUs (Intel Xeon).", "r²SCAN DFPT permittivity and Born charges with their ground state (12 atoms, 120 k-points, further k-points of its own for the field's response): 2.6 min on 16 vCPUs (Intel Xeon).", "r²SCAN+rVV10 single point with Berry-phase polarisation, 7 runs (12 atoms, 484 k-points): 52 s to 2.3 min each on 16 vCPUs (Intel Xeon), summing to 10 min.", "Together these used 4.9 vCPU-hours."]}}